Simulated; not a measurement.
{"formula": "Ba3Er2P4S16", "space_group": "Pbcn", "property": "relaxed structure and ground state", "method": {"name": "SCAN", "program": "VASP 6.6.1", "in_general": "The crystal is relaxed with density functional theory in VASP, a plane-wave PAW code, using SCAN, a meta-GGA functional, with spin. DFT starts from a learned potential's guess (PET-MAD or PET-OMat) where that lies near the starting structure, and from the starting structure too where the guess goes far. A few collinear magnetic orders are tried wherever a moment survives, and the relaxation keeps the starting symmetry unless such an order lowers it. All this is at 0 K, for perfectly ordered crystals, without zero-point energy, spin–orbit coupling, a Hubbard U or long-range dispersion forces. VASP gives the energies, forces and stresses, and our own optimiser moves the atoms and the cell, with the stress corrected for the finite cutoff.", "caveats": ["Holding 4f in the core can leave false steps in formation energy against La and Lu, which keep it in the valence. We haven't measured them in SCAN. A frozen 4f shell overstates the lanthanides' contraction. In our r²SCAN tests against measured cells, insulators' volumes were typically 2% too large with Pr or Nd and 1 to 2% too small with Dy to Tm, against 0.5% too large with Y, La or Lu.", "Our PAW files hold the 4f electrons of Er in the core, as those of a trivalent ion, so its 4f moments and levels are left out unless a method treats that shell by name."]}, "notes": ["Er is calculated as trivalent, with its 4f electrons held in the core, so their moment and levels are left out.", "Holding 4f in the core can leave false steps in formation energy against La and Lu, which keep it in the valence. We haven't measured them in SCAN. A frozen 4f shell overstates the lanthanides' contraction. In our r²SCAN tests against measured cells, insulators' volumes were typically 2% too large with Pr or Nd and 1 to 2% too small with Dy to Tm, against 0.5% too large with Y, La or Lu."], "structure": {"cell": {"a": 19.219, "b": 10.287, "c": 12.617}, "sites": [["Ba", "4c", 0, 0.1178, 0.25], ["Ba", "8d", 0.2264, 0.212, 0.6088], ["Er", "8d", 0.0736, 0.3712, 0.8872], ["P", "8d", 0.1016, 0.4931, 0.1401], ["P", "8d", 0.1307, 0.063, 0.9507], ["S", "8d", 0.0159, 0.3863, 0.0972], ["S", "8d", 0.0322, 0.1214, 0.914], ["S", "8d", 0.068, 0.3221, 0.6703], ["S", "8d", 0.1464, 0.0691, 0.1117], ["S", "8d", 0.1497, 0.1148, 0.3923], ["S", "8d", 0.15, 0.4322, 0.2709], ["S", "8d", 0.1667, 0.498, 0.5145], ["S", "8d", 0.1909, 0.2094, 0.8854]], "relaxed_in": "SCAN", "starting_structure": "a measured one from the Crystallography Open Database", "before_relaxation": {"space_group": "Pbcn", "cell": {"a": 19.078, "b": 10.241, "c": 12.568}, "sites": [["Ba", "4c", 0, 0.1194, 0.25], ["Ba", "8d", 0.2274, 0.2111, 0.6118], ["Er", "8d", 0.0734, 0.3715, 0.8872], ["P", "8d", 0.1023, 0.4947, 0.1401], ["P", "8d", 0.1311, 0.062, 0.9516], ["S", "8d", 0.0155, 0.3874, 0.0987], ["S", "8d", 0.0315, 0.1196, 0.9151], ["S", "8d", 0.0689, 0.3196, 0.6696], ["S", "8d", 0.1469, 0.0697, 0.1135], ["S", "8d", 0.15, 0.1176, 0.3943], ["S", "8d", 0.1518, 0.4326, 0.2702], ["S", "8d", 0.1676, 0.4948, 0.5137], ["S", "8d", 0.192, 0.2083, 0.8853]]}}, "values": {"volume_Å3_per_atom": 24.94, "density_g_per_cm3": 3.68, "formation_energy_eV_per_atom": -1.377, "band_gap_eV": 2.78, "least_direct_gap_eV": 2.8, "magnetic_order_without_4f_moments": "none"}, "measured": ["The calculation began from the structure of COD 4000671 (Klawitter et al., Chemistry of Materials, 2005, doi:10.1021/cm051860n)."], "notes_on_the_results": {"notes": ["Relaxed Ba₃Er₂P₄S₁₆: space group Pbcn, 100 atoms in the primitive cell, 24.94 Å³ per atom, 3.68 g/cm³", "Neighbours: Ba1 has 8 S at 3.27 to 3.39 Å [distorted BaS₈ cube]. Ba2 has 9 S at 3.24 to 3.56 Å. Er has 8 S at 2.71 to 3.04 Å. P1 and P2 have 4 S at 2.00 to 2.07 Å. S1 and S3 have 1 P at 2.04 to 2.05 Å, 2 Er at 2.78 to 3.04 Å and 1 Ba at 3.34 to 3.38 Å. S2 and S6 have 1 P at 2.00 to 2.04 Å, 1 Er at 2.71 to 2.90 Å and 1 Ba at 3.27 to 3.47 Å. S4 has 1 P at 2.05 Å and 3 Ba (1 at 3.28, 1 at 3.32 and 1 at 3.35 Å). S5 has 1 P at 2.01 Å and 2 Ba at 3.26 and 3.39 Å. S7 and S8 have 1 P at 2.02 to 2.07 Å, 1 Er at 2.75 to 2.80 Å and 2 Ba at 3.24 to 3.56 Å. The shortest Ba–P distance is 3.89 Å.", "Formation energy: −1.377 eV per atom, from bcc Ba (space group Im-3m), hcp Er (space group P6_3/mmc, with weak ferromagnetic 5d moments in SCAN), black P (space group Cmce; measured enthalpies usually start from red P or else from white P, which lies higher) and orthorhombic S₈ (space group Fddd).", "Magnetism: no moments survive from a start with parallel spins. Er's 4f moment is left out, since its 4f electrons are held in the core.", "Band gap (SCAN): 2.78 eV, indirect, from Γ to a point near k = (0, 0.38, 0.27). At their nearest, the two edges' k-points lie 0.27 Å⁻¹ apart. The least direct gap is 2.80 eV, at a point near k = (0, 0, 0.22). Here k is in the reciprocal axes of the conventional cell."]}, "run_times": {"this_calculation": ["The learned potential PET-OMat, first guess at the structure, which DFT may not use (100 atoms): 16 s on 4 vCPUs (AMD EPYC).", "VASP, SCAN single point, 2 runs (100 atoms): 59 min (4 k-points, spin-polarised, light settings) and 1.9 h (12 k-points) on 16 vCPUs (AMD EPYC).", "The learned potential PET-OMat, finite-difference Hessian to precondition DFT's relaxation (100 atoms): 41 s on 4 vCPUs (AMD EPYC).", "VASP, SCAN relaxation (100 atoms, 4 k-points, 15 steps): 3.7 h on 32 vCPUs (AMD EPYC).", "VASP, SCAN single point with band energies, unfinished (100 atoms, 4 k-points): 6.0 h on 16 vCPUs (AMD EPYC).", "VASP, SCAN single point with band energies (100 atoms, 12 k-points, bands at 57 k-points): 2.9 h on 32 vCPUs (Intel Xeon).", "Together these used 355 vCPU-hours."]}}